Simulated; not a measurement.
{"formula": "Ca2BiZrO6", "space_group": "R3", "property": "relaxed structure and formation energy", "method": {"name": "r²SCAN", "program": "dft", "known_error": "On oxides and halides in our tests, it missed measured formation enthalpies by 0.07 eV per atom and volumes by 1% on average. Its competing phases and elements may have used any of our builds. Put on one zero, their energies agreed within 0.13 meV per atom in nine of ten, but about one magnetic run in fifty ended in another state."}, "notes": ["A learned potential took the relaxation's first steps, and DFT finished it. No distortion of lower symmetry was looked for, except any that an order of spins or orbitals brings, so the crystal may be unstable against one.", "The values with spin–orbit coupling rest on a further run, with no atom moved and the spins started along c. All the others leave it out. In our tests on four compounds of Pb, formation energies lay 0.12 eV per atom below measured enthalpies on average without the coupling, and 0.03 below with it.", "In our tests the cohesive energies of 22 transition metals missed by 0.4 eV per atom on average, and a compound carries its elements' errors in proportion.", "Without spin–orbit coupling, which lowers free atoms of Tl, Pb, Bi and Po, the cohesive energy is too high.", "A label such as Ca1 counts that element's sites, in the structure's order.", "Our list of phases has no other structure of this formula, so none was compared.", "Its gap is called direct or indirect in the zone of the magnetic cell, which is twice as large as the crystal's primitive cell and folds its bands.", "r²SCAN can choose the wrong magnetic order, or give one to a crystal that really has none."], "caution": "Some of these results are doubtful; see the notes after them.", "values": {"formation_energy_eV_per_atom": -2.738, "energy_above_hull_meV_per_atom": 67, "cohesive_energy_eV_per_atom": 5.66, "band_gap_eV": 0.33, "gap_is_direct": false, "least_direct_gap_eV": 0.48, "density_g_per_cm3": 5.61, "volume_Å3_per_atom": 14.1, "magnetic_order": "antiferromagnetic", "kind_of_order_is_decided_in_this_method": true, "net_moment_μB_per_formula_unit": 0.0, "formation_energy_with_spin_orbit_eV_per_atom": -2.69, "band_gap_with_spin_orbit_eV": 0.33, "dimensions_of_bonding": 3, "is_polar": true, "nearest_neighbours_Å": {"Zr–O": 2.05, "Bi–O": 2.19, "Ca–O": 2.31}, "neighbours": {"Ca1": "6 O (3 at 2.31 and 3 at 2.45 Å)", "Ca2": "6 O (3 at 2.35 and 3 at 2.43 Å) [CaO₆ octahedron, angles 71 to 111°]", "Bi": "6 O (3 at 2.19 and 3 at 2.32 Å) [BiO₆ octahedron, angles 81 to 101°]", "Zr": "6 O (3 at 2.05 and 3 at 2.18 Å) [ZrO₆ octahedron, angles 81 to 100°]", "O1": "1 Zr at 2.05 Å, 1 Bi at 2.32 Å and 2 Ca at 2.35 and 2.45 Å", "O2": "1 Zr at 2.18 Å, 1 Bi at 2.19 Å and 2 Ca at 2.31 and 2.43 Å"}, "shortest_distances_of_other_pairs_Å": {"Ca–Bi": 3.26, "Ca–Zr": 3.26}, "lowest_mixture_of_other_formulas": [{"formula": "CaBiO3", "space_group": "R3", "share_of_atoms": 0.5, "formation_energy_eV_per_atom": -2.016, "structure_is_from": "OQMD"}, {"formula": "CaZrO3", "space_group": "Pnma", "share_of_atoms": 0.5, "formation_energy_eV_per_atom": -3.595, "structure_is_from": "the Materials Project"}], "energy_above_that_mixture_meV_per_atom": 67}, "structure": {"cell": {"a": 5.75, "c": 14.775}, "sites": [["Ca", "3a", 0, 0, 0], ["Ca", "3a", 0, 0, 0.4982], ["Bi", "3a", 0, 0, 0.2203], ["Zr", "3a", 0, 0, 0.7187], ["O", "9b", 0.0596, 0.7178, 0.7833], ["O", "9b", 0.0677, 0.3693, 0.2874]], "relaxed_in": "r²SCAN", "before_relaxation": {"source": "a calculated one from the Alexandria database", "space_group": "R3", "cell": {"a": 5.803, "c": 15.013}, "sites": [["Ca", "3a", 0, 0, 0], ["Ca", "3a", 0, 0, 0.4983], ["Bi", "3a", 0, 0, 0.2183], ["Zr", "3a", 0, 0, 0.7171], ["O", "9b", 0.057, 0.7161, 0.7824], ["O", "9b", 0.0664, 0.3692, 0.2867]]}}, "notes_on_the_results": {"notes": ["The hull is built from a list of measured and predicted phases of these elements, in the same method. Most of those were relaxed by a learned potential and then loosely by DFT, which in a few left the potential's cell as it was. Unlike the crystal, the competing phases and elements weren't searched for opposed orders of spins that no one atom holds, which could lower some of them.", "The formation energy is relative to fcc Ca, rhombohedral Bi, ω-Zr (lower in r²SCAN than its usual form) and O₂ molecules.", "Each spin is spread over several atoms or lies between them. The spin density's absolute value adds up to 0.93 μB per formula unit, and the moments within atomic spheres, without their signs, to 0.72. The state that counts as parallel spins has a net moment of 0.92 μB per formula unit.", "Spin–orbit coupling changes the gap by at most a third, and on average narrows the direct gaps by under a third of the least one, so the bands are taken not to be inverted by it.", "In r²SCAN, a gap as narrow as this crystal's is often half the real one, or less.", "By the formula's charges, its Bi has a partly filled s shell, so in the real crystal those ions may split into two valences, and have no moments. In our tests the lowest forms of BaBiO₃, SrBiO₃ and BiO₂ had two Bi sites and no moments."]}, "run_times": {"relaxation_and_ground_state": ["The learned potential PET-MAD, first guess at the structure, which DFT may not use (10 atoms): 14 s on 4 vCPUs (AMD EPYC).", "r²SCAN single point, 12 runs: from 10 s (10 atoms, 5×5×5 k-mesh, light settings) to 31 min (20 atoms, 392 k-points, spin-polarised) on 4 vCPUs, summing to 40 min.", "r²SCAN single point, 9 runs: from 8 s (10 atoms, 5×5×5 k-mesh, spin-polarised, light settings) to 5.3 min (20 atoms, 392 k-points, spin-polarised) on 16 vCPUs, summing to 9.8 min.", "r²SCAN relaxation, 2 runs (10 atoms, 320 k-points): 17 s (7 steps) and 19 s (spin-polarised, 6 steps) on 16 vCPUs (AMD EPYC).", "r²SCAN single point with band energies, 4 runs (20 atoms, spin-polarised): from 48 s (49 k-points, bands at 12 k-points) to 4.9 min (392 k-points, bands at 99 k-points) on 4 vCPUs (Intel Xeon), summing to 13 min.", "r²SCAN+SOC single point with band energies (20 atoms, 49 k-points, bands at 12 k-points): 3.4 min on 4 vCPUs (Intel Xeon).", "r²SCAN+SOC single point with band energies (20 atoms, 49 k-points, with a search for the band edges over many further k-points): 20 min on 16 vCPUs (Intel Xeon).", "Together these used 12 vCPU-hours."]}}